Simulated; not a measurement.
{"material": "amorphous Zn₇₆In₂₄ oxide", "nominal_atomic_percent": {"In": 11.32, "O": 52.83, "Zn": 35.85}, "how_its_cells_were_made": "The learned potential PET-MAD-S 1.6 cooled 6 melts of about 102 atoms (starting temperature 2500 to 3000 K) at 57 to 170 K/ps, with its pressure corrected to DFT's, to 45% of their starting temperature, and then to 300 K in a few ps. VASP, in r²SCAN+rVV10 without spin, then relaxed each glass's atoms and volume at 0 K. Springs kept the hot anions from pairing. So fast a quench leaves more disorder than a real glass has, and the composition may really crystallise or unmix.", "cell": "Number 6 of 6. One cell's values scatter about the glass's.", "atoms_in_the_cell": {"In": 12, "O": 55, "Zn": 37}, "structure": {"method": "A learned potential's quench, last relaxed in r²SCAN+rVV10 by our DFT code.", "cubic_cell_side_angstrom": 10.844, "positions_angstrom": {"In": [[3.97, 2.38, 8.98], [7.83, 10.74, 5.59], [8.05, 2.99, 7.21], [5.07, 8.16, 4.4], [8.21, 5.02, 4.58], [2.63, 2.64, 3.92], [6.22, 9.06, 1.12], [6.24, 5.87, 1.9], [5.92, 3.0, 3.68], [1.14, 8.15, 2.97], [10.15, 3.75, 1.62], [6.7, 0.17, 8.77]], "O": [[6.62, 3.92, 5.61], [4.78, 9.56, 2.59], [0.55, 7.05, 4.63], [8.69, 10.79, 9.46], [1.96, 6.2, 10.68], [3.9, 0.86, 7.37], [0.97, 0.38, 8.53], [6.84, 1.32, 6.97], [4.15, 3.81, 2.84], [1.28, 10.13, 3.47], [4.54, 3.81, 7.44], [6.01, 1.97, 9.57], [9.77, 5.32, 3.15], [9.57, 5.47, 0.24], [4.7, 6.31, 8.79], [7.69, 7.38, 9.23], [5.6, 9.6, 9.98], [10.16, 2.06, 3.11], [0.09, 5.45, 8.39], [1.33, 1.56, 5.28], [5.11, 7.23, 0.63], [5.67, 7.13, 6.38], [8.61, 6.67, 5.94], [9.66, 0.85, 6.13], [3.45, 8.87, 5.56], [2.98, 8.65, 8.69], [9.51, 2.48, 8.68], [3.7, 3.68, 10.71], [10.34, 8.27, 1.72], [2.32, 4.49, 4.94], [7.29, 4.35, 2.85], [1.29, 4.12, 2.4], [9.25, 9.54, 4.46], [7.62, 10.42, 1.88], [0.02, 0.35, 0.58], [5.73, 1.77, 1.85], [2.8, 7.02, 2.78], [7.56, 7.58, 2.01], [0.44, 9.08, 6.48], [2.61, 6.43, 7.05], [9.51, 3.91, 5.87], [6.56, 4.73, 0.12], [7.35, 1.4, 4.09], [4.43, 1.64, 4.69], [2.37, 9.19, 0.77], [7.67, 4.89, 8.01], [8.56, 2.51, 0.91], [3.27, 0.96, 10.4], [7.72, 9.5, 7.4], [2.53, 1.36, 2.25], [5.96, 9.96, 4.98], [5.34, 6.29, 3.72], [2.01, 3.08, 8.07], [10.73, 8.38, 9.52], [0.61, 3.09, 10.77]], "Zn": [[8.82, 9.16, 2.66], [1.17, 9.29, 8.27], [0.41, 9.35, 0.27], [4.23, 10.69, 5.74], [5.81, 5.25, 7.06], [2.62, 6.6, 8.95], [4.11, 7.84, 7.25], [8.03, 5.45, 9.84], [3.55, 5.46, 3.64], [0.05, 6.47, 10.03], [3.18, 7.38, 0.91], [9.97, 0.65, 8.0], [0.6, 0.83, 2.37], [6.69, 2.73, 0.38], [0.28, 3.6, 8.88], [8.9, 8.89, 9.08], [1.38, 1.3, 10.33], [3.97, 2.21, 1.19], [5.94, 0.24, 3.21], [2.03, 4.35, 0.62], [9.43, 1.4, 10.48], [3.54, 9.95, 10.0], [5.19, 2.29, 6.39], [2.68, 4.49, 6.87], [0.76, 5.23, 3.94], [3.03, 10.34, 2.28], [7.34, 7.64, 7.14], [1.96, 1.35, 7.11], [10.37, 2.38, 5.05], [8.39, 1.35, 2.48], [4.88, 5.01, 10.1], [9.89, 8.03, 5.49], [9.52, 5.51, 7.22], [5.8, 7.65, 9.57], [9.26, 6.63, 1.75], [0.28, 10.57, 5.16], [1.82, 7.76, 5.93]]}}, "density": {"method": "The volume that VASP's r²SCAN+rVV10 gave after the learned potential's quench.", "known_error": "It was 4% from the measured density (root mean square) in 45 oxide glasses and dense films.", "g_per_cm3": 6.09}, "thermal_conductivity": {"method": "Calculated by the harmonic theory of Allen and Feldman, in r²SCAN+rVV10 without spin, by our plane-wave PAW DFT code. That relaxed the cell's atoms again at its volume, to 0.003 eV/Å, and found its force constants by perturbation theory, at 500 eV and Γ. They were interpolated to 4×4×4 wavevectors, with the long-ranged forces of the Born charges. A mode's diffusivity sums its couplings to the others by the heat flux, and we gave that sum's delta function a Gaussian's standard deviation of 0.89 meV, which is four spacings of the lower half of the modes. The modes have Bose–Einstein statistics, and the structure is frozen at every temperature. Anharmonicity, the long free paths of sound waves, any electrons' heat and a film's interfaces are left out.", "known_error": "It usually reads low, and it failed its check on films. For about 55 bulk oxide glasses at room temperature, it gave a median 0.8 of the measured value, and 0.65 to 1.1 for eight in ten. About a quarter of those were measured as diffusivities, which we multiplied by our own heat capacities. For 19 oxide and nitride films the median was 0.8 too, but that range was 0.5 to 1.6, and it predicted the changes between one laboratory's films no better than assuming none. In–Zn and In–Ga–Zn oxides read 0.45 to 0.75, and no oxide of Hf or Zr could be checked. Other temperatures are nearly unchecked, and the cold values can be much lower still, as Si₃N₄'s was at 100 K.", "at_300_k_w_per_m_k": 0.815, "along_x_y_and_z_at_300_k_w_per_m_k": [0.811, 0.853, 0.78], "by_temperature_w_per_m_k": {"100 K": 0.489, "150 K": 0.623, "200 K": 0.713, "250 K": 0.774, "300 K": 0.815, "400 K": 0.863, "500 K": 0.889, "600 K": 0.904}}, "dielectric_response": {"method": "Perturbation theory in r²SCAN+rVV10 by our DFT code, on a shifted 2×2×2 mesh, with the ions' part from the harmonic modes at Γ. One soft mode can dominate that part in a cell.", "known_error": "These weren't themselves checked against measurements. In 356 oxide cells both constants were a median 2% above those of a method in VASP, whose static constant erred by about 25% against measured oxides. That one was 1.6 to 1.8 times too high for five of nine films with much La or Zr, and only 0.4 to 0.6 of the four highest measured constants, those of Nb₂O₅, SrTa₂O₆, LaLuO₃ and a bismuth borate.", "electronic_dielectric_constant": 4.51, "static_dielectric_constant": 13.8, "mean_born_charges_e": {"In": 3.18, "O": -2.11, "Zn": 2.11}}, "notes_on_the_results": {"remarks": ["1 of the 6 melts showed Bragg peaks at first, and ended amorphous only when cooled again, faster."]}, "run_times": ["r²SCAN+rVV10 relaxation, perturbation theory with a field and Allen–Feldman sums in our DFT code (104 atoms): 1,428 s on 16 vCPUs (Intel Xeon)."]}